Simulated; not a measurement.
{"step": "SiH2F2* → SiHF2* + H*", "face": "Mo(110)", "about": "Part of a network of reactions for the thermal atomic layer deposition of Mo on itself. The slab was cut from the crystal at rev-vdW-DF2's lattice (a = 3.149 Å), and is 6.7 Å thick, with its lowest 50% of atoms held. In rev-vdW-DF2's tests of this slab with Cl, CO and an adatom, a finer k-mesh than the energies' moved an energy of adsorption by up to 0.03 eV (1.5%), a wider cell (where the site was the same) by 0.02 eV (0.8%), and more held layers by 0.02 eV (0.9%), where the percentages are of those energies' mean size. ", "method": "Plane-wave PAW DFT in our DFT code. rev-vdW-DF2 made the structures and vibrations, from starts that learned potentials proposed, and r²SCAN+rVV10, optB88-vdW and RPBE are single points on those structures. optB88-vdW is close kin to rev-vdW-DF2, so their agreement shows little, and RPBE has no dispersion, so it binds large fragments too weakly. A star marks what is adsorbed. Each fragment is alone in its cell on a clean face, where a film that grows is crowded and rough. Energies are electronic, with no zero-point energy unless they say so. The slab is Mo64, with its lowest 32 atoms held, in a cell of 1.12 nm² by 22.5 Å, with a dipole correction. Its k-mesh is 2×2 shifted for structures and 3×3 for energies, which are extrapolated from a Gaussian smearing of 0.2 eV. Each energy had a search for lower electronic states. rev-vdW-DF2's also tested for a magnet, and the other methods have spin only where it found one. Wavenumbers are with the slab held still, so by the reduced mass the stretch of a bond to one of its atoms is too low, by up to about half where that atom is much the lighter. Reactants and products are each at their lowest found, and apart, from runs that aren't among those timed here. For a metal complex that any cycle doses, a whole silane, H2, O2, O3 and N2O, that is only among the forms in which it lands from the gas. Free molecules and solids were relaxed in rev-vdW-DF2 too, in cells and meshes of their own, and each method has one cutoff for them and the slab. Atoms count as bonded within 1.22 times the sum of their covalent radii plus 0.1 Å, and hollows of different stacking aren't told apart.", "search": "The learned potential PET-MAD began 18 scans and 40 guesses with the bonds half made, and refined the lowest, which it also tried at 24 other places. Another learned potential climbed from 32 copies of the lowest tops. DFT tried 5 of the lowest paths, and a lower one may exist. Moves between sites and conformers are taken to be faster than the step. One calculator jumped between all these structures, which is the likely cause of any warning on its trajectory's energy.", "known_errors": ["Against 15 barriers of small molecules on Ru, Rh, Ir and NiAl, derived from measurements (three are those of functionals that match molecular beams, one of them RPBE), the mean absolute error was 0.41 eV (46% of the mean size) in rev-vdW-DF2, 0.50 (55%) in r²SCAN+rVV10, 0.35 (39%) in optB88-vdW and 0.16 (18%) in RPBE. On average rev-vdW-DF2 put the 7 from the gas 0.56 eV (77%) too low, the 5 splittings on the surface 0.29 eV (31%) too low and the 3 recombinations 0.28 eV (22%) too high. In rev-vdW-DF2, 29 differences between them of over 0.2 eV (0.87 on average) were 58% off, and 86% had the right sign. So rev-vdW-DF2 missed our pass mark (0.2 eV and 25%, with differences under 50% off and 85% right in sign). RPBE met it. Trends between faces are barely tested. No measured case had a halogen, a precursor or a large ligand, or was on Mo or a silicide.", "A random 162 steps were searched again on PET-MAD alone, about three times as hard and from another seed. In rev-vdW-DF2 its top was over 0.1 eV lower (about 14% of a typical barrier) in 24, and that much higher in 11. Only 10 of the lower ones were converged saddles that lead to the products, and those were at most 0.5 eV lower.", "As a test of the program alone, VASP made r²SCAN+rVV10 single points on the same structures for 1099 steps of smaller fragments without spin. Its barriers differed from our DFT code's by a mean 0.004 eV (0.6% of their mean size), and by at most 0.03."], "outcome": "The top is a saddle that was converged on DFT's forces, with a negative curvature along its mode. DFT relaxations from its two sides gave the structures before and after it. Those could stop at 0.05 eV/Å, so either may be a shelf and no true minimum.", "top_above_the_reactants_eV": {"rev-vdW-DF2": 0.02, "r²SCAN+rVV10": 0.02, "optB88-vdW": 0.03, "RPBE": 0.04, "range": "0.02 eV, of values near zero (0.01 eV without RPBE)"}, "top_above_the_free_molecule_eV": {"rev-vdW-DF2": -2.07, "r²SCAN+rVV10": -2.41, "optB88-vdW": -1.94, "RPBE": -1.39, "range": "1.02 eV, 52% of their mean size (0.47 eV without RPBE)", "signs": "agree"}, "reaction_energy_eV": {"rev-vdW-DF2": -0.23, "r²SCAN+rVV10": -0.21, "optB88-vdW": -0.25, "RPBE": -0.24, "range": "0.04 eV, 17% of their mean size (0.04 eV without RPBE)", "signs": "agree"}, "rates": {"about": "By transition-state theory, at kT/h over the highest in free energy of the top and the two sides, with no tunnelling, diffusion or count of equivalent paths. Where two fragments meet, a constant is per site, and is to be multiplied by both coverages. The adsorbate's atoms vibrate harmonically on a rigid slab, with imaginary modes and those under 50 cm⁻¹ raised to that, which understates the entropy of what is loosely bound.", "°C": [200, 300, 400], "forward": {"rev-vdW-DF2_zero_point_change_to_the_top_eV": -0.04, "rev-vdW-DF2_prefactor_over_the_top_at_300_°C_per_s": "5.6e+12", "log10_rate_constant_per_s": {"rev-vdW-DF2": [12.9, 12.9, 12.9], "r²SCAN+rVV10": [12.9, 12.9, 12.9], "optB88-vdW": [12.8, 12.8, 12.9], "RPBE": [12.7, 12.8, 12.8], "range": [0.2, 0.1, 0.1], "range_without_RPBE": [0.1, 0.1, 0.0]}}, "backward": {"rev-vdW-DF2_zero_point_change_to_the_top_eV": -0.02, "rev-vdW-DF2_prefactor_over_the_top_at_300_°C_per_s": "3.6e+12", "log10_rate_constant_per_s": {"rev-vdW-DF2": [9.9, 10.4, 10.8], "r²SCAN+rVV10": [10.2, 10.6, 10.9], "optB88-vdW": [9.8, 10.3, 10.7], "RPBE": [9.8, 10.3, 10.7], "range": [0.4, 0.3, 0.2], "range_without_RPBE": [0.4, 0.3, 0.2]}}, "from_the_gas": {"about": "Of an ideal gas that is trapped at every collision, and then either leaves or takes this step, on 15 sites a nm².", "collisions_per_site_and_s_at_10_Pa": [9800.0, 8900.0, 8200.0], "log10_chance_per_collision": {"rev-vdW-DF2": [0.0, 0.0, 0.0], "r²SCAN+rVV10": [0.0, 0.0, 0.0], "optB88-vdW": [0.0, 0.0, 0.0], "RPBE": [0.0, 0.0, 0.0], "range": [0.0, 0.0, 0.0], "range_without_RPBE": [0.0, 0.0, 0.0]}}}, "in_rev-vdW-DF2": {"apart": {"SiH2F2*": "F to 1 Mo; Si to 4 Mo; H to 1 Mo (×2)", "SiHF2*": "Si to 3 Mo; H to 1 Mo; F to 1 Mo", "H*": "H to 3 Mo"}, "along_the_path": {"before": {"eV_against_the_top_on_the_structures_mesh": -0.02, "parting_Si2–H4_Å": 1.74, "bonded": "Si to 4 Mo; H to 1 Mo (×2); F to 1 Mo"}, "top": {"eV_against_the_top_on_the_structures_mesh": 0.0, "parting_Si2–H4_Å": 1.92, "bonded": "Si to 3 Mo; H to 1 Mo (×2); F to 1 Mo"}, "after": {"eV_against_the_top_on_the_structures_mesh": -0.29, "parting_Si2–H4_Å": 3.25, "bonded": "Si to 4 Mo; H to 1 Mo; H to 3 Mo; F to 1 Mo"}}, "at_the_top": {"bonds_to_the_slab_Å": {"Si2–Mo(s)": [2.48, 2.55, 2.85], "H3–Mo(s)": [1.83], "H4–Mo(s)": [1.8], "F5–Mo(s)": [2.43]}, "own_bonds_Å": {"F1–Si2": 1.6, "Si2–H3": 1.7, "Si2–F5": 1.69}, "bader_charge_e": -0.8, "bader_charges_e": {"F1": -0.85, "Si2": 1.83, "H3": -0.54, "H4": -0.38, "F5": -0.85}, "work_function_eV": {"clean": 4.84, "with_it": 5.18}, "d_band_centre_of_the_bonded_atoms_when_clean_eV": -0.21, "largest_move_of_a_slab_atom_Å": 0.13, "wavenumbers_cm-1": "346i 79 130 155 175 204 297 353 480 627 652 855 1135 1527 1628", "structure_Å": "F1 0.00 0.00 3.42; Si2 0.65 -0.30 1.98; H3 1.56 1.14 1.87; H4 -0.10 -2.04 1.68; F5 2.02 -1.17 2.42; Mo(s) -0.49 -1.38 0.06; Mo(s) 2.38 -1.43 0.03; Mo(s) 1.33 1.22 0.05"}}, "doubts": ["Some of these results are doubtful; see the notes after them."], "notes_on_the_results": {"doubts": ["On PET-MAD the molecule broke as it landed in 32 of 48 tries, so it probably also has a faster way to split than this one."]}, "run_times": ["a search for a fragment's poses with the learned potential PET-MAD (69 atoms): 386 s on 16 vCPUs (AMD EPYC).", "a search for a step's saddles with the learned potential PET-MAD (69 atoms): 452 s on 16 vCPUs (AMD EPYC).", "rev-vdW-DF2 search for a saddle and its ends in our DFT code, with the learned potential PET-MAD choosing the steps, 2 runs (69 atoms): 278 to 659 s each on 16 vCPUs (AMD EPYC).", "rev-vdW-DF2 relaxation of a slab in our DFT code (64 atoms): 29 s on 16 vCPUs (AMD EPYC).", "rev-vdW-DF2 single point on a slab in our DFT code, with a search for lower electronic states, 3 runs (64 to 69 atoms): 19 to 262 s each on 16 vCPUs (AMD EPYC).", "r²SCAN+rVV10 single point on a slab in our DFT code, with a search for lower electronic states, 2 runs (64 to 69 atoms): 112 to 123 s each on 16 vCPUs (AMD EPYC).", "optB88-vdW single point on a slab in our DFT code, with a search for lower electronic states, 2 runs (64 to 69 atoms): 37 to 42 s each on 16 vCPUs (AMD EPYC).", "RPBE single point on a slab in our DFT code, with a search for lower electronic states, 2 runs (64 to 69 atoms): 32 to 34 s each on 16 vCPUs (AMD EPYC).", "searches for saddles and their ends with a learned potential, and not DFT (69 atoms): 15 s on one shared H100.", "rev-vdW-DF2 force constants of an adsorbate by finite differences in our DFT code (69 atoms): 325 s on 16 vCPUs (AMD EPYC)."]}